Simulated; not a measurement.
{"formula": "K2IrCl4F2", "space_group": "C2/m", "property": "band gap", "method": {"name": "HSE06, without phonons or spin–orbit coupling", "program": "The DFT code (and the DFT code for the ground state's spin–orbit coupling)", "known_error": "In our one test on a magnet of a 4d or 5d metal HSE06's gap was about 2 eV wider than the measured one, and in 44 magnetic insulators of 3d metals it missed by 0.7 eV on average."}, "notes": ["The least direct gap is taken within one spin.", "Spin–orbit coupling, which is left out, may change this gap.", "An atomic sphere holds only a third to three quarters of a 4d or 5d ion's spin.", "Coordinates of k are in the reciprocal axes of the conventional cell.", "The remaining notes are on the crystal's structure and ground state.", "The magnetic orders were compared without spin–orbit coupling, which is strong on Ir, and can change which is lowest.", "r²SCAN can choose the wrong magnetic order, or give one to a crystal that really has none."], "caution": "The crystal's structure or ground state is in some doubt; see the notes after the results.", "values": {"band_gap_eV": 1.57, "gap_type": "indirect", "valence_top_at": "zone-boundary point k = (1, 0, 0)", "conduction_bottom_at": "Γ", "least_direct_gap_eV": 1.76, "least_direct_gap_at": "zone-boundary point k = (1, 0, 0)", "band_gap_with_spin_orbit_eV": null, "sizes_of_the_largest_moments_within_atomic_spheres_μB": {"Ir": 0.52}}, "structure": {"cell": {"a": 11.23, "b": 6.881, "c": 6.87, "beta": 127.73}, "sites": [["K", "4i", 0.2508, 0, 0.7044], ["Ir", "2a", 0, 0, 0], ["Cl", "8j", 0.033, 0.2392, 0.797], ["F", "4i", 0.2133, 0, 0.2742]], "relaxed_in": "r²SCAN", "starting_structure": "a calculated one from the Alexandria database"}, "ground_state": {"method": "r²SCAN", "program": "The DFT code, and the DFT code for spin–orbit coupling, in r²SCAN's locally collinear form", "energy_above_hull_meV_per_atom": 12, "band_gap_eV": 0.22, "band_gap_with_spin_orbit_eV": 0.53, "magnetic_order": "ferromagnetic", "kind_of_order_is_decided_in_this_method": false}, "notes_on_the_results": {"notes": ["Both edges belong to the minority spin.", "HSE06 with spin–orbit coupling isn't set up here for magnets. The change that the coupling makes in r²SCAN would leave a gap of 1.88 eV, but what it does to this partly filled shell there needn't hold in HSE06.", "The remaining notes are on the crystal's structure and ground state.", "The magnetic order is undecided, since the lowest states are too close to rank with confidence.", "The gap depends on the order: in r²SCAN and on the same k-points, another state, with opposed spins and no net moment, has a gap that is 0.14 eV wider.", "Spin–orbit coupling takes the ground state's largest spin moment from 0.49 to 0.02 μB.", "The two runs' gaps are 0.55 eV with the coupling and 0.24 eV without it, and the gap that is given adds that change to the ground state's own.", "With spin–orbit coupling, Ir's spin density can point many ways within each atom, and r²SCAN has no unique form for that. The run with it takes the locally collinear form, which follows the spin's direction at each point. The gap and Ir's spin can depend strongly on that choice, and on the code. The projected form, which is the DFT code's default and takes only the spin along one axis, tends to give narrower gaps, and the multicollinear form wider ones. None is known to be the most accurate."]}, "run_times": {"this_property": ["HSE06 single point with band energies, 2 runs (9 atoms, 36 k-points, spin-polarised): 17 s (bands at 5 k-points) and 22 s (bands at 4 k-points) on 16 vCPUs."]}}